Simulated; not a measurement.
{"formula": "RbKSn2Br6", "space_group": "R3", "property": "electric field gradients and quadrupole couplings", "method": {"name": "r²SCAN+rVV10", "program": "dft", "known_error": "In our tests on 74 crystals, 83 quadrupole couplings of various elements lay typically 10% from the measured ones, and within 25% four times in five, though small ones can be far off."}, "notes": ["The gradients are for atoms at rest. Vzz is the tensor's principal value of largest size. A coupling is the size of eQVzz/h, for the isotope's tabulated quadrupole moment Q (Stone, IAEA, INDC(NDS)-0833, 2021). A site's number counts its element's sites in the structure's order.", "Spin–orbit coupling is left out, which can move the gradients at and beside Sn. In our tests it moved some heavy elements' by next to nothing, and Bi's in Bi₂Se₃ by over half.", "The remaining notes are on the crystal's structure and ground state.", "The gap of a halide in r²SCAN+rVV10 is typically 25 to 35% too narrow, by our tests.", "With spin–orbit coupling a gap in r²SCAN+rVV10 is usually too narrow, so it needn't be nearer the real one than the gap without."], "caution": "The crystal's structure or ground state is in some doubt; see the notes after the results.", "structure": {"cell": {"a": 8.309, "c": 18.324}, "sites": [["Rb", "3a", 0, 0, 0], ["K", "3a", 0, 0, 0.4858], ["Sn", "3a", 0, 0, 0.2558], ["Sn", "3a", 0, 0, 0.7592], ["Br", "9b", 0.0433, 0.4124, 0.5139], ["Br", "9b", 0.0399, 0.6139, 0.0115]], "relaxed_in": "r²SCAN+rVV10", "starting_structure": "a calculated one from the Alexandria database"}, "values": {"sites": {"Rb": {"Vzz_1e21_V_per_m2": 2.58, "asymmetry": 0.0, "isotope": "87Rb", "quadrupole_coupling_size_MHz": 8.33, "highest_NQR_line_MHz": 4.17}, "K": {"Vzz_1e21_V_per_m2": 0.95, "asymmetry": 0.0, "isotope": "39K", "quadrupole_coupling_size_MHz": 1.39, "highest_NQR_line_MHz": 0.695}, "Sn1": {"Vzz_1e21_V_per_m2": -5.93, "asymmetry": 0.0}, "Sn2": {"Vzz_1e21_V_per_m2": -5.02, "asymmetry": 0.0}, "Br1": {"Vzz_1e21_V_per_m2": 21.5, "asymmetry": 0.15, "Vzz_axis": "towards a neighbouring Sn", "isotope": "79Br", "quadrupole_coupling_size_MHz": 160, "highest_NQR_line_MHz": 80.5}, "Br2": {"Vzz_1e21_V_per_m2": 23.2, "asymmetry": 0.11, "Vzz_axis": "towards a neighbouring Sn", "isotope": "79Br", "quadrupole_coupling_size_MHz": 173, "highest_NQR_line_MHz": 86.7}}}, "ground_state": {"method": "r²SCAN+rVV10", "program": "dft", "energy_above_hull_meV_per_atom": 40, "magnetic_order": "none"}, "notes_on_the_results": {"notes": ["By Löwdin's projections, Br1's p orbital along the axis of Vzz holds 1.66 electrons, and the two across it 1.92 each on average; Br2's p orbital along the axis of Vzz holds 1.65 electrons, and the two across it 1.92 each on average. These counts move charge from anions to cations, so they compare only between sites with like neighbours, and to about 0.03 electron. In our tests such counts followed large changes of a gradient, but not always those of about 10%.", "The remaining notes are on the crystal's structure and ground state.", "The crystal's relaxation moved far from the starting structure."]}, "run_times": {"this_property": ["r²SCAN+rVV10 single point with electric field gradients (10 atoms, 5×5×5 k-mesh): 52 s on 4 vCPUs (Intel Xeon).", "r²SCAN+rVV10 single point (10 atoms, 5×5×5 k-mesh): 36 s on 4 vCPUs (Intel Xeon).", "Together these used 5.9 vCPU-minutes."]}}